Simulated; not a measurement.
{"formula": "LiAcPt2Si2", "space_group": "P-3m1", "property": "plasma frequency and Fermi velocity", "method": {"name": "r²SCAN", "program": "The DFT code and BoltzTraP2 26.3.1", "known_error": "In our tests on 28 metals, its plasma frequencies missed the measured ones by 13% in the median and were mostly too high, most of all in the magnets Fe and FeSn, at 1.7 and 2.6 times the measured."}, "notes": ["BoltzTraP2 interpolated the bands from 214 irreducible k-points. The sums over the Fermi surface are at 300 K, without spin–orbit coupling. The plasma frequency is Drude's, unscreened. All electrons are taken to have one mean free path λ, which isn't calculated. Correlations that make electrons heavier are left out."], "values": {"plasma_frequency_eV": 4.87, "rms_fermi_velocity_1e5_m_per_s": 6.98, "resistivity_times_mean_free_path_1e-16_ohm_m2": 15.0, "lowest_plasma_frequency_eV": 4.39, "highest_plasma_frequency_eV": 5.09, "resistivity_times_mean_free_path_along_best_axis_1e-16_ohm_m2": 14.0, "resistivity_times_mean_free_path_along_worst_axis_1e-16_ohm_m2": 17.5}, "structure": {"cell": {"a": 4.237, "c": 7.204}, "sites": [["Li", "1a", 0, 0, 0], ["Ac", "1b", 0, 0, 0.5], ["Pt", "2d", "1/3", "2/3", 0.1389], ["Si", "2d", "1/3", "2/3", 0.8]], "relaxed_in": "r²SCAN", "starting_structure": "a calculated one from the Alexandria database"}, "ground_state": {"method": "r²SCAN", "program": "dft", "energy_above_hull_meV_per_atom": 0, "magnetic_order": "none"}, "notes_on_the_results": {"notes": ["The plasma frequency is 5.09 eV in the ab plane and 4.39 along c, with a root mean square of 4.87. On their own k-mesh, these sums have 0.35 states per eV and atom at the Fermi level.", "The resistivity times λ is 14.0 × 10⁻¹⁶ Ω m² in the ab plane and 17.5 along c, with a harmonic mean of 15.0."]}, "run_times": {"this_property": ["r²SCAN single point with band energies, 2 runs (6 atoms, 450 k-points): 22 s (bands at 94 k-points) and 26 s (bands at 214 k-points) on 4 vCPUs (Intel Xeon).", "r²SCAN single point with band energies (6 atoms, 450 k-points, bands at 320 k-points): 15 s on 16 vCPUs (Intel Xeon).", "BoltzTraP2, band interpolation and Boltzmann transport, 2 runs (6 atoms, 5 bands): 9 s (94 irreducible k-points) and 10 s (214 irreducible k-points) on 4 vCPUs (AMD EPYC).", "Together these used 8.5 vCPU-minutes."]}}